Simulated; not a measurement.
{"formula": "C16H23N3O5", "space_group": "P1", "property": "effective masses", "method": {"name": "r²SCAN+rVV10 without spin–orbit coupling or phonons, as the bare bands' conductivity masses, averaged over each edge's carriers at 300 K", "program": "The DFT code and BoltzTraP2 26.3.1"}, "notes": ["A carrier's mass is the harmonic mean over directions.", "The distance to the next band is the least at one k-point, among the states within 0.1 eV of the edge.", "A density-of-states mass gives the effective density of states at 300 K, and can lie under the conductivity mass where a band isn't parabolic.", "Values are capped at 50 mₑ. A heavier mass is only rough, and the interpolation's noise can make it far too light.", "Coordinates of k are in the reciprocal axes of the conventional cell.", "The remaining notes are on the crystal's structure and ground state.", "In a crystal of molecules, the gap in r²SCAN+rVV10 was typically 35 to 45% narrower than by G₀W₀ in our tests."], "values": {"electron_mass_mₑ": 6.7, "electron_masses_by_direction_mₑ": {"at 5° from the normal to the bc plane": 2.9, "at 2° from b": 9.8, "normal to the ab plane": "over 50"}, "electron_density_of_states_mass_mₑ": 5.9, "effective_density_of_conduction_states_at_300_K_per_cm3": 3.6e+20, "conduction_bottom_at": "zone-boundary point k = (0.5, 0, 0)", "distance_to_the_next_conduction_band_eV": 0.89, "hole_mass_mₑ": 11, "hole_masses_by_direction_mₑ": {"at 3° from a": 4.2, "at 9° from the normal to the ac plane": 33, "normal to the ab plane": "over 50"}, "hole_density_of_states_mass_mₑ": 8.8, "effective_density_of_valence_states_at_300_K_per_cm3": 6.5e+20, "valence_top_at": "zone-boundary point k = (0, 0, 0.5)", "distance_to_the_next_valence_band_eV": 0.6}, "structure": {"cell": {"a": 5.285, "b": 5.594, "c": 14.055, "alpha": 80.27, "beta": 83.21, "gamma": 76.45}, "sites": [["C", "1a", 0, 0, 0], ["C", "1a", 0.007, 0.8815, 0.6069], ["C", "1a", 0.1087, 0.1661, 0.0522], ["C", "1a", 0.1461, 0.0897, 0.7227], ["C", "1a", 0.2122, 0.6768, 0.629], ["C", "1a", 0.2197, 0.8561, 0.1953], ["C", "1a", 0.2803, 0.3101, 0.9819], ["C", "1a", 0.3469, 0.8823, 0.7454], ["C", "1a", 0.3586, 0.3128, 0.32], ["C", "1a", 0.3804, 0.6752, 0.6978], ["C", "1a", 0.393, 0.5673, 0.3344], ["C", "1a", 0.6299, 0.5283, 0.3923], ["C", "1a", 0.7063, 0.6931, 0.8394], ["C", "1a", 0.8155, 0.882, 0.541], ["C", "1a", 0.8949, 0.3415, 0.1045], ["C", "1a", 0.9798, 0.089, 0.6539], ["H", "1a", 0.1266, 0.2492, 0.7594], ["H", "1a", 0.1061, 0.2324, 0.4242], ["H", "1a", 0.1594, 0.8657, 0.969], ["H", "1a", 0.1643, 0.4348, 0.9268], ["H", "1a", 0.2036, 0.3372, 0.272], ["H", "1a", 0.236, 0.5162, 0.5924], ["H", "1a", 0.2179, 0.6565, 0.3759], ["H", "1a", 0.3666, 0.4206, 0.0207], ["H", "1a", 0.4351, 0.1827, 0.9456], ["H", "1a", 0.5354, 0.5136, 0.7145], ["H", "1a", 0.4898, 0.8792, 0.4322], ["H", "1a", 0.5409, 0.208, 0.2884], ["H", "1a", 0.6054, 0.7714, 0.2225], ["H", "1a", 0.6322, 0.5252, 0.8664], ["H", "1a", 0.6532, 0.0437, 0.5327], ["H", "1a", 0.7963, 0.7434, 0.8966], ["H", "1a", 0.766, 0.241, 0.1528], ["H", "1a", 0.7786, 0.4726, 0.051], ["H", "1a", 0.8502, 0.661, 0.7777], ["H", "1a", 0.8268, 0.2518, 0.6348], ["H", "1a", 0.8675, 0.9034, 0.0484], ["H", "1a", 0.8929, 0.1146, 0.9404], ["H", "1a", 0.9778, 0.449, 0.1458], ["O", "1a", -0.0037, 0.8288, 0.2177], ["O", "1a", 0.2965, 0.0132, 0.1195], ["O", "1a", 0.2964, 0.1778, 0.4114], ["O", "1a", 0.4992, 0.8996, 0.8139], ["O", "1a", 0.7979, 0.3341, 0.3948], ["N", "1a", 0.4289, 0.7291, 0.2436], ["N", "1a", 0.6339, 0.7169, 0.4397], ["N", "1a", 0.8337, 0.6969, 0.4955]], "relaxed_in": "r²SCAN+rVV10", "starting_structure": "a measured one from the Crystallography Open Database"}, "ground_state": {"method": "r²SCAN+rVV10", "program": "dft", "energy_above_hull_meV_per_atom": 186, "magnetic_order": "none"}, "notes_on_the_results": {"notes": ["Electrons, whose edge lies at the zone-boundary point k = (0.5, 0, 0): 2.87 mₑ at 5° from the normal to the bc plane, 9.80 at 2° from b and 2400 normal to the ab plane, with a harmonic mean of 6.65. Their density-of-states mass, with all bands and valleys, is 5.87 mₑ. At the edge's own wavevector, the next band lies 1.10 eV higher. Among the states within 0.1 eV of the edge, that vertical distance falls to about 0.89 eV.", "Holes, whose edge lies at the zone-boundary point k = (0, 0, 0.5): 4.15 mₑ at 3° from a, 33.0 at 9° from the normal to the ac plane and 4200 normal to the ab plane, with a harmonic mean of 11.0. Their density-of-states mass, with all bands and valleys, is 8.78 mₑ. At the edge's own wavevector, the next band lies 0.77 eV lower. Among the states within 0.1 eV of the edge, that vertical distance falls to about 0.60 eV."], "on_the_method": {"known_error": "We have no test on crystals of molecules or on bands as narrow as its electrons' and holes', whose masses depend strongly on the functional, and whose real carriers often hop as small polarons."}}, "run_times": {"this_property": ["r²SCAN+rVV10 single point with band energies, 4 runs (47 atoms, 24 k-points): from 31 s to 99 s (both of those: bands at 320 k-points) on 16 vCPUs, summing to 3.9 min.", "BoltzTraP2, band interpolation and Boltzmann transport (47 atoms, 2 bands, 302 irreducible k-points): 2 s on 4 vCPUs (Intel Xeon).", "Together these used 62 vCPU-minutes."]}}